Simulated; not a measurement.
{"material": "A monolayer of Ga₂Se₃, of α-In₂Se₃'s type", "series": ["A monolayer of Ga₂Se₃: the biaxial strain changes", "Monolayers of α-In₂Se₃'s type, with X and Ga: the element X changes", "Monolayers of α-In₂Se₃'s type, with Se and X: the element X changes", "Monolayers of α-In₂Se₃'s type, with X–Ga–Se–Ga–Se from the bottom: the element X changes", "Monolayers of α-In₂Se₃'s type, with Se–X–Se–Ga–Se from the bottom: the element X changes", "Monolayers of α-In₂Se₃'s type, with Se–Ga–X–Ga–Se from the bottom: the element X changes", "Monolayers of α-In₂Se₃'s type, with Se–Ga–Se–X–Se from the bottom: the element X changes", "Monolayers of α-In₂Se₃'s type, with Se–Ga–Se–Ga–X from the bottom: the element X changes"], "method": "Plane-wave PAW DFT in VASP, with static nuclei and a dipole correction, for a free-standing layer. It's relaxed in r²SCAN+rVV10 at 600 eV and 9×9 k-points, and everything is relaxed again in each of r²SCAN, PBEsol and LDA. The polar form's lattice is relaxed. HSE06 gives single points on the r²SCAN+rVV10 structures, at 350 eV and 9×9 k-points. Levels are generalised Kohn–Sham ones, on the mesh and the lines of symmetry, or for HSE06 on its mesh and at the main method's edges and valleys. Spin–orbit coupling is left out unless it's named, and starts with spin were tried in r²SCAN+rVV10. The layer's type of structure is assumed, and it may never have been made in that form. The polar form is tested by shaking it and relaxing it again without symmetry, in one cell. A reversal is the same in every cell, on the polar form's lattice. Its path is a climbing-image elastic band without symmetry, by way of the lowest of several forms that lie midway between the polarities. Any other of those that lies under that band's top gets a band too, and the lowest top, to within 1%, is the barrier. It's tested for a lower way beside it, by its curvatures or, if it's a midway form, by a shake. HSE06's barrier is only the highest of its energies at the summits and wells of r²SCAN+rVV10's path, and not its own saddle's. Real layers switch by nuclei and moving walls, so the barrier gives no coercive field or Curie temperature. The FFT grids are set by hand, so that compared runs share them, and VASP warns wherever one is under its accurate size.", "definitions": "The cell is hexagonal, with 5 atoms. In the polar form the planes are stacked as AbBcA from the bottom, so that the lower metal is fourfold and the upper one sixfold, and reversal swaps those. The polar shift is the middle anion's height over the metals' mean. A metal counts as sixfold if its second distance to that anion is under 1.38 times its first, unless both metals' are over 1.3 times and they have slid over 0.3 of the lattice constant from the stacking AbCaB. The potential's step is the electrostatic potential in the vacuum above less that below, and so is positive where the dipole points up. An electron's vacuum level is that much higher below than above. The polarisation is the dipole per area, which is ε₀ times the step. The barrier is the top of the path over the polar form, with that form's lattice held.", "known_errors": ["Against measurements, r²SCAN+rVV10's mean absolute error, as a share of their mean, is 0.4% for lattice constants (16 values; 8% in changes between like cases, with 15 of 16 the right way; mark met); 21% for polar displacements in the types of NbOI₂ and CuInP₂S₆ (8 values, mostly too low; 33% in changes between like cases, with 5 of 5 the right way; mark missed); 5% for the metals' pairing in NbOI₂'s type (3 values, mostly too high; 16% in changes between like cases, with 3 of 3 the right way; mark met); and it's right on whether one cell is polar, antipolar or centred for 17 of 17 compounds (mark met). The marks are our own, and were set beforehand. Nearly all those measurements are of bulk crystals, and some at room temperature. They don't include the lattices of SnS, SnSe, GeS or GeSe, on which the methods differ far more.", "Polarisations and barriers weren't checked against measurements. In an early sample of these monolayers, r²SCAN+rVV10's barriers differ from the RPA's by 4.6% (4 cases, mostly above, and 8% at worst). A barrier depends steeply on the lattice. Repeats with other shakes and four times the search found no lower form, and moved the relaxed barriers by up to 0.2 meV a cell in SnS, GeSe and In₂Se₃, and 2.5 meV (0.9%) in CuInP₂S₆.", "In an early sample, Quantum ESPRESSO differs from VASP by 0.1% (2 cases, mostly below, and 0.8% at worst) in the polarisation, and 3.0% (2 cases, and 47% at worst) in the barrier. Each such percentage is the sum of the differences' sizes over the sum of the values'. A later case can differ by more than the sample's worst.", "Band edges and gaps weren't checked against measurements. These methods' gaps, HSE06's included, are usually under a free layer's quasiparticle gap."], "doubts": ["Some of these results are doubtful; see the notes after them."], "verdict": {"r²SCAN+rVV10": "The polar form is a local minimum.", "r²SCAN": "The polar form is a local minimum.", "PBEsol": "The polar form is a local minimum.", "LDA": "The polar form is a local minimum.", "methods_agree_on_whether_it_has_a_stable_polar_form": "yes"}, "form_relaxed_from_a_polar_start": {"r²SCAN+rVV10": {"lattice_A": [3.776], "thickness_A": 6.29, "polar_shift_A": 0.361}, "r²SCAN": {"lattice_A": [3.793], "thickness_A": 6.28, "polar_shift_A": 0.362}, "PBEsol": {"lattice_A": [3.771], "thickness_A": 6.3, "polar_shift_A": 0.378}, "LDA": {"lattice_A": [3.736], "thickness_A": 6.26, "polar_shift_A": 0.375}, "r²SCAN+rVV10_bonds_A": ["Ga: 1 Se at 2.32, 3 Se at 2.46", "Ga: 3 Se at 2.50, 3 Se at 2.70"], "polarisation_pC_per_m": {"r²SCAN+rVV10": -11.38, "r²SCAN": -11.2, "PBEsol": -10.42, "LDA": -10.7, "HSE06": -11.77}, "potential's_step_V": {"r²SCAN+rVV10": -1.285, "r²SCAN": -1.265, "PBEsol": -1.177, "LDA": -1.208, "HSE06": -1.329}, "gap_eV": {"r²SCAN+rVV10": 1.467, "r²SCAN": 1.439, "PBEsol": 1.011, "PBEsol with spin–orbit coupling": 1.007, "LDA": 0.997, "HSE06": 1.862}, "valence_and_conduction_edges_against_the_vacuum_above_eV": {"r²SCAN+rVV10": [-6.367, -4.901], "r²SCAN": [-6.371, -4.932], "PBEsol": [-6.016, -5.005], "PBEsol with spin–orbit coupling": [-6.002, -4.995], "LDA": [-6.167, -5.169], "HSE06": [-6.625, -4.763]}, "their_places": {"r²SCAN+rVV10": ["0.32 of the way from Γ to M", "Γ"], "PBEsol with spin–orbit coupling": ["0.28 of the way from Γ to M", "Γ"], "HSE06": ["0.32 of the way from Γ to M", "Γ"]}}, "other_forms'_energies_on_that_lattice_meV_per_cell": {"with sixfold metals and the middle anion centred (AbCaB)": {"r²SCAN+rVV10": 463.84, "r²SCAN": 518.63, "PBEsol": 355.42, "LDA": 339.89, "HSE06": 515.83}, "with both metals fourfold": {"r²SCAN+rVV10": 35.32, "r²SCAN": 16.1, "PBEsol": 80.33, "LDA": 92.08}, "polar, but stacked as AbBaC": {"r²SCAN+rVV10": 8.36, "r²SCAN": 7.55, "PBEsol": 11.3, "LDA": 13.03}}, "other_forms'_energies_on_their_own_lattices_meV_per_cell": {"with sixfold metals and the middle anion centred (AbCaB)": {"r²SCAN+rVV10": 420.46, "r²SCAN": 473.11, "PBEsol": 301.55, "LDA": 279.76}, "with both metals fourfold": {"r²SCAN+rVV10": 25.41, "r²SCAN": 4.65, "PBEsol": 73.51, "LDA": 85.28}, "polar, but stacked as AbBaC": {"r²SCAN+rVV10": 8.23, "r²SCAN": 7.43, "PBEsol": 11.1, "LDA": 12.8}, "with sixfold metals and the middle anion off-centre": {"PBEsol": 111.77, "LDA": 105.2}}, "reversal_with_the_lattice_held": {"barrier_meV_per_cell": {"r²SCAN+rVV10": 42.11, "r²SCAN": 30.64, "PBEsol": 81.69, "LDA": 92.82, "HSE06": 27.68}, "methods_agree_that_the_top_is_above_the_polar_form": "yes", "route": {"r²SCAN+rVV10": "By the form with both metals fourfold, with a top on each side of that.", "r²SCAN": "By the form with both metals fourfold, with a top on each side of that.", "PBEsol": "By the form with both metals fourfold, with a top on each side of that.", "LDA": "By the form with both metals fourfold, with a top on each side of that."}, "r²SCAN+rVV10_path": {"note": "The second half is the first one's image.", "distance_over_all_atoms_A": [0.0, 0.29, 0.68, 1.07, 1.43, 1.65, 1.98, 2.31, 2.58], "energy_meV_per_cell": [0.0, 5.1, 20.7, 37.0, 42.1, 40.8, 37.5, 39.9, 35.3], "polar_shift_A": [0.36, 0.35, 0.31, 0.25, 0.17, 0.12, 0.05, 0.06, 0.0], "potential's_step_V": [-1.29, -1.26, -1.09, -0.83, -0.57, -0.41, -0.22, -0.13, 0.0], "bonds_at_the_top_A": ["Ga: 1 Se at 2.31, 2 Se at 2.45, 1 Se at 2.48", "Ga: 1 Se at 2.39, 1 Se at 2.45, 1 Se at 2.49, 1 Se at 2.50, 1 Se at 3.19, 1 Se at 3.20"], "largest_force_left_at_the_top_eV_per_A": 0.015}}, "other_forms_in_larger_cells": {"search": "The learned potential PET-MAD relaxed 96 shaken starts in cells of 1×1, 2×1, 1×2, 3×1 and 2×2, on the polar form's lattice. r²SCAN+rVV10 then roughly relaxed its lowest other forms, which can lead back to one that is listed above.", "r²SCAN+rVV10": [{"cell": "1×2", "energy_over_the_polar_form_meV_per_cell": 7.0, "space_group_within_0.1_A": "Pm", "size_of_its_step_V": 1.13, "thickness_A": 7.23}, {"cell": "1×1", "energy_over_the_polar_form_meV_per_cell": 35.0, "space_group_within_0.1_A": "C2", "size_of_its_step_V": 0.0, "thickness_A": 6.44}]}, "r²SCAN+rVV10_structure_relaxed_from_a_polar_start": {"cell_A": [[3.2702, -1.8881, 0.0], [3.2702, 1.8881, 0.0], [0.0, 0.0, 21.0]], "fractional_positions": {"Se": "0.0000 0.0000 0.3502; 0.3333 0.3333 0.5148; 0.0000 0.0000 0.6497", "Ga": "0.3333 0.3333 0.4042; 0.6667 0.6667 0.5910"}}, "notes_on_the_results": {"doubts": ["In LDA the gap closes with no polar shift or at the top, so those energies depend more on the k-mesh."]}, "run_times": ["r²SCAN+rVV10 relaxation in VASP, 6 runs (5 atoms): 229 to 680 s each on 8 vCPUs (AMD EPYC).", "r²SCAN+rVV10 single point and bands in VASP (5 atoms): 116 s on 16 vCPUs (AMD EPYC).", "r²SCAN+rVV10 relaxation in VASP, 11 runs (5 atoms): 418 to 1,934 s each on 16 vCPUs (AMD EPYC, Intel Xeon).", "r²SCAN+rVV10 elastic band in VASP, 3 runs (5 atoms): 539 to 1,895 s each on 32 vCPUs (AMD EPYC, Intel Xeon).", "r²SCAN relaxation in VASP, 5 runs (5 atoms): 127 to 361 s each on 8 vCPUs (AMD EPYC).", "r²SCAN single point and bands in VASP (5 atoms): 83 s on 16 vCPUs (AMD EPYC).", "r²SCAN relaxation in VASP, 9 runs (5 atoms): 228 to 1,146 s each on 16 vCPUs (AMD EPYC, Intel Xeon).", "r²SCAN elastic band in VASP (5 atoms): 2,107 s on 32 vCPUs (AMD EPYC).", "PBEsol relaxation in VASP, 14 runs (5 atoms): 52 to 665 s each on 8 vCPUs (AMD EPYC, Intel Xeon).", "PBEsol single point and bands in VASP (5 atoms): 83 s on 8 vCPUs (AMD EPYC).", "PBEsol single point and bands with spin–orbit coupling in VASP (5 atoms): 242 s on 16 vCPUs (AMD EPYC).", "PBEsol elastic band in VASP (5 atoms): 860 s on 32 vCPUs (AMD EPYC).", "LDA relaxation in VASP, 14 runs (5 atoms): 46 to 597 s each on 8 vCPUs (AMD EPYC, Intel Xeon).", "LDA single point and bands in VASP (5 atoms): 68 s on 8 vCPUs (Intel Xeon).", "LDA elastic band in VASP (5 atoms): 618 s on 32 vCPUs (AMD EPYC).", "HSE06 single point in VASP, 6 runs (5 atoms): 364 to 1,721 s each on 32 vCPUs (AMD EPYC, Intel Xeon).", "r²SCAN+rVV10 single points with spin in VASP (5 atoms): 559 s on 16 vCPUs (AMD EPYC).", "r²SCAN+rVV10 single points with spin in VASP (5 atoms): 533 s on 8 vCPUs (AMD EPYC).", "a search for other forms with the learned potential PET-MAD (20 atoms): 165 s on 16 vCPUs (AMD EPYC).", "r²SCAN+rVV10 relaxation in VASP (10 atoms): 814 s on 32 vCPUs (AMD EPYC).", "r²SCAN+rVV10 single points in VASP (10 atoms): 359 s on 16 vCPUs (AMD EPYC).", "r²SCAN+rVV10 single points in VASP (5 atoms): 88 s on 8 vCPUs (Intel Xeon)."]}